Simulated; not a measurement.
{"formula": "CaZn2Ga", "space_group": "Amm2", "property": "Bader charges", "method": {"name": "r²SCAN, with Bader's analysis of the density", "program": "our DFT code", "known_error": "In our tests on over 100 crystals, our DFT code's and VASP's mean charges of an element differed by 0.01 e in the median, and by about 0.3 e at most, in perchlorates, where our DFT code's match a calculation with all the electrons."}, "notes": ["Sites are numbered by element in the order of the structure's list, and are given only where an element's atoms differ by 0.05 e or more.", "A Bader charge is not an oxidation state: in a salt it's usually smaller, and in an alloy it also counts how the atoms share the space.", "Our own script averages the atoms' charges, and gives any maximum of the density on a bond between two like atoms of a non-metal or metalloid to those atoms.", "Electrons between the atoms, as in an electride, count as an atom's unless the density has a maximum there."], "values": {"mean_charges_e": {"Ca": 1.35, "Zn": -0.4, "Ga": -0.56}, "charges_of_unlike_sites_e": {"Zn1": -0.44, "Zn2": -0.45, "Zn3": -0.35}, "mean_basin_volumes_Å3": {"Ca": 13.8, "Zn": 19.5, "Ga": 22.7}}, "structure": {"cell": {"a": 6.746, "b": 4.361, "c": 10.272}, "sites": [["Ca", "2a", 0, 0, 0], ["Ca", "2b", 0.5, 0, 0.1698], ["Zn", "2a", 0, 0, 0.2942], ["Zn", "2b", 0.5, 0, 0.8743], ["Zn", "4c", 0.1874, 0, 0.7139], ["Ga", "4c", 0.3076, 0, 0.4621]], "relaxed_in": "r²SCAN", "starting_structure": "a calculated one from the Alexandria database"}, "ground_state": {"method": "r²SCAN", "program": "our DFT code", "energy_above_hull_meV_per_atom": 44, "magnetic_order": "none"}, "run_times": {"this_property": ["Our DFT code, r²SCAN single point with Bader charges (8 atoms, 576 k-points): 28 s on 4 vCPUs (AMD EPYC)."]}}